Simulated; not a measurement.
{"formula": "Li3Pd2Ga3", "space_group": "R3m", "property": "optical response and colour of a metal", "method": {"name": "r²SCAN", "program": "dft", "known_error": "In our tests on 21 metals, its reflectance near 633 nm missed the measured one by 4 percentage points in the median, but by 19 to 28 in copper, TiN and AuAl₂, and in an earlier test by 38 in VN."}, "notes": ["The spectrum is that of independent particles, without local fields or spin–orbit coupling. The free electrons' damping isn't calculated, but taken as 0.1 eV. The transitions between bands are smeared by 0.1 eV, and their lifetimes, which would smooth peaks and dips, are left out.", "A reflectance is a flat surface's at normal incidence, and the colour is that of its mirror reflection in daylight. They and ε are means over polarisations. The film is free-standing and has that mean ε, and the sunlight is AM1.5G. The sphere is far smaller than the wavelength, and a value for a range is a mean over photon energy. The dip is the lowest clear local minimum from 390 to 750 nm, and its place is only rough.", "The lowest plasmon is taken as the first energy at which ε₁ rises through zero with an ε₂ under 2, or under 5 if that zero is sharp. The strongest peak of energy loss can lie far higher. Over 8 eV ε₁ often grazes zero, so the plasmon can be many eV wide, and another zero could have counted. Its energy hasn't been tested against measurement."], "values": {"unscreened_plasma_energy_of_free_electrons_eV": 6.88, "least_unscreened_plasma_energy_over_polarisations_eV": 6.29, "polarisation_of_plasmon_and_onset": "across c", "lowest_plasmon_eV": 13.81, "interband_onset_eV": null, "reflectance_percent": {"450 nm": 44, "550 nm": 57, "633 nm": 76, "650 nm": 79}, "permittivity_at_633_nm": {"ε1": -10, "ε2": 5.7}, "dip_in_reflectance": {"wavelength_nm": 410, "reflectance_percent": 40}, "interband_ε2": {"0.5 eV": 85, "0.75 eV": 52, "1 eV": 27, "1.25 eV": 13, "1.5 eV": 7.3, "2 eV": 5.2, "3 eV": 7.9, "5 eV": 4.5}, "plasmonic_quality_−ε1/ε2_at_633_nm": 1.8, "colour_CIELAB": {"L*": 82, "a*": 6, "b*": 15, "C*": 16}, "sunlight_absorbed_by_an_opaque_piece_percent": 25, "daylight_through_a_10_nm_film_percent": 47, "width_of_hyperbolic_range_eV": 0.0, "absorption_of_a_small_sphere_in_water_um2_per_um3": {"400 to 700 nm": 30, "700 to 1350 nm": 2.0}, "mean_interband_ε2_from_800_to_2500_nm": 33}, "structure": {"cell": {"a": 4.3, "c": 21.022}, "sites": [["Li", "3a", 0, 0, 0], ["Li", "3a", 0, 0, 0.1268], ["Li", "3a", 0, 0, 0.5002], ["Pd", "3a", 0, 0, 0.2536], ["Pd", "3a", 0, 0, 0.7467], ["Ga", "3a", 0, 0, 0.3787], ["Ga", "3a", 0, 0, 0.6235], ["Ga", "3a", 0, 0, 0.8719]], "relaxed_in": "r²SCAN", "starting_structure": "a calculated one from the Alexandria database"}, "ground_state": {"method": "r²SCAN", "program": "dft", "energy_above_hull_meV_per_atom": 7, "magnetic_order": "none"}, "notes_on_the_results": {"notes": ["The free electrons' plasma energy is 6.88 eV (7.1 across c and 6.3 along c). The plasmon is given for light polarised across c, where the crystal conducts best. That polarisation's ε₁ first rises through zero at 5.48 eV, but with an ε₂ of 4.1 that is too damped to count as a plasmon. With such a loss a zero counts only if its width is under a fifth of its energy, and this one's width is 3.56 eV. The lowest zero that is sharp, or has little loss, is the plasmon at 13.81 eV.", "Up to 8 eV, the mean ε₂ of the transitions between bands has local peaks of 11 at 3.4 eV and 6.1 at 6.5 eV. For light polarised across c, the ε₂ of the transitions between bands is already over 1 at 0.3 eV, the lowest energy that is looked at, so no onset is given. A clear window, in which it stays under 1 just above the plasmon, is looked for only where the plasmon lies under 5 eV.", "Between 0.5 and 5 eV, a small sphere of it in water absorbs with its most prominent peak at 2.72 eV, where its cross-section for each volume is 41 μm² per μm³ and ε is −2.7 + 6.4i for the polarisation that absorbs most. By 5 eV that cross-section has risen further, to 94. The sphere's plasmon needs ε₁ near −3.5 and a small ε₂.", "From 3.04 eV to 3.26 eV, ε₁ is negative for one polarisation and positive for another, and that is the widest of several such stretches. But to count as hyperbolic it has to be larger in size than ε₂ in both, and no such range is 0.05 eV wide. Within that stretch it comes nearest at 3.20 eV, where ε is −0.36 + 10i across c and 0.35 + 9.9i along c."]}, "run_times": {"this_property": ["r²SCAN single point with independent-particle optics (8 atoms, 500 k-points, 90 bands, k·p interpolation between the k-points): 1.8 min on 4 vCPUs (Intel Xeon)."]}}